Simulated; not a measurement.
{"material": "amorphous Si₁₅Ge₆Se₅₄Te₂₅", "nominal_atomic_percent": {"Ge": 6.0, "Se": 54.0, "Si": 15.0, "Te": 25.0}, "how_its_cells_were_made": "A learned potential (a NEP) cooled 6 melts of about 100 atoms (starting temperature 1200 K) at 0.7 K/ps, under 0.3 GPa, and another, PET-MAD, annealed them. VASP, in r²SCAN+rVV10 without spin, then relaxed each glass's atoms and volume at 0 K. The melts were cooled under a load, which was chosen to bring six trial glasses near their measured densities. So fast a quench leaves more disorder than a real glass has, and the composition may really crystallise or unmix.", "cells": 6, "density": {"method": "The volume that VASP's r²SCAN+rVV10 gave after the learned potential's quench.", "known_error": "It was about 4% under the measured density in 32 chalcogenide glasses and films.", "g_per_cm3": 4.25}, "thermal_conductivity": {"method": "Calculated by the harmonic theory of Allen and Feldman, in r²SCAN+rVV10 without spin, by our plane-wave PAW DFT code. That relaxed each cell's atoms again at its volume, to 0.003 eV/Å, and found its force constants by perturbation theory, at 300 eV and Γ. They were interpolated to 4×4×4 wavevectors, with the long-ranged forces of the Born charges. Those forces are left out in cells 1 and 6, where the filled and empty levels at that k-point, which may be a defect's, lie within 0.5 eV, and the levels there are smeared by 0.05 eV. A mode's diffusivity sums its couplings to the others by the heat flux, and we gave that sum's delta function a Gaussian's standard deviation of 0.38 to 0.39 meV, which is four spacings of the lower half of the modes. The modes have Bose–Einstein statistics, and the structure is frozen at every temperature. Anharmonicity, the long free paths of sound waves, any electrons' heat and a film's interfaces are left out.", "known_error": "It usually reads low, and it failed its check on changes. For about 35 chalcogenide glasses and films at room temperature, it gave a median of about 0.75 of the measured value, and 0.6 to 1.15 for eight in ten. Most bulk selenides read about 0.7, as did Ge₂Sb₂Te₅, the best-measured film, while one laboratory's films and two Te-rich glasses mostly read high. It followed the changes among bulk Ge–Ga–Se glasses, but among like tellurides it did worse than assuming none. Other temperatures are unchecked, and many such glasses soften or crystallise below 600 K.", "numerical_tests": "In tests on about ten chalcogenide cells, another k-point moved the value at 300 K by up to 4%, and the recommended 500 eV by about 1% at most. Leaving out the Born charges' forces lowered it by 2 to 6%. VASP's force constants, with our own sum, gave 7% more in one cell. Twice the atoms moved GeSe₂'s by −1 ± 3%.", "cautions": ["Some of these results are doubtful; see the notes after them."], "at_300_k_w_per_m_k": 0.121, "its_standard_error_over_the_cells": 0.004, "by_cell_at_300_k_w_per_m_k": {"1": 0.132, "2": 0.132, "3": 0.108, "4": 0.126, "5": 0.119, "6": 0.111}, "thermal_diffusivity_at_300_k_mm2_per_s": 0.103, "by_temperature_w_per_m_k": {"100 K": 0.112, "150 K": 0.117, "200 K": 0.119, "250 K": 0.121, "300 K": 0.121, "400 K": 0.122, "500 K": 0.123, "600 K": 0.123}, "notes_on_the_results": {"cautions": ["In cell 1, some interpolated modes away from Γ are imaginary, and are left out."]}}, "minimum_thermal_conductivity": {"method": "Cahill and Pohl's formula, for comparison, with the speeds of sound from Voigt's averages of VASP's r²SCAN+rVV10 elastic constants. For those a learned potential proposed how the ions follow a strain.", "known_error": "It reads high. For about 35 chalcogenides, the value at 300 K was a median 1.3 times the measured one, and 1.1 to 2.1 for eight in ten. Such cells' Young's moduli average about 14% under the measured ones, so the speeds are probably a little low.", "longitudinal_and_transverse_speeds_km_per_s": [2.08, 1.12], "at_300_k_w_per_m_k": 0.23, "at_high_temperature_w_per_m_k": 0.24}, "thermodynamics": {"method": "Our harmonic sums over the same r²SCAN+rVV10 modes of our DFT code, at constant volume.", "known_error": "They weren't checked against measurements. They leave out anharmonicity, expansion, the glass transition and the configurational entropy.", "heat_capacity_j_per_g_k": {"100 K": 0.201, "150 K": 0.238, "200 K": 0.258, "250 K": 0.271, "300 K": 0.279, "400 K": 0.287, "500 K": 0.292, "600 K": 0.294}, "vibrational_entropy_at_300_k_j_per_k_and_mole_of_atoms": 41.2, "zero_point_energy_mev_per_atom": 30.0}, "vibrations": {"method": "Our sums over the same harmonic r²SCAN+rVV10 modes and Allen–Feldman diffusivities of our DFT code, with the cells pooled. A participation ratio is 1 where all atoms share a mode's energy equally.", "known_error": "They weren't checked against measurements. In four cells of various glasses, VASP's wavenumbers agreed within about 5 cm⁻¹ (root mean square). So small a cell describes the lowest band poorly, and overstates a localised mode's participation ratio.", "columns": ["per cent of the modes", "their mean diffusivity in mm²/s", "per cent of the conductivity at 300 K", "their mean participation ratio at Γ", "per cent of the infrared intensity at Γ, by the Born charges of cells 2, 3, 4 and 5"], "by_wavenumber_per_cm": {"0 to 50": [19.0, 0.271, 54.0, 0.39, 1.2], "50 to 100": [25.4, 0.126, 33.4, 0.37, 4.2], "100 to 150": [14.3, 0.049, 7.2, 0.23, 3.7], "150 to 200": [10.0, 0.016, 1.6, 0.1, 5.8], "200 to 250": [11.2, 0.01, 1.1, 0.08, 6.2], "250 to 300": [4.6, 0.008, 0.4, 0.04, 10.2], "300 to 350": [2.2, 0.003, 0.0, 0.04, 2.7], "350 to 400": [3.2, 0.021, 0.5, 0.05, 26.3], "400 to 450": [5.9, 0.027, 1.2, 0.06, 30.3], "450 to 500": [4.3, 0.021, 0.6, 0.07, 9.4]}}, "dielectric_response": {"method": "Perturbation theory in r²SCAN+rVV10 by our DFT code, on one shifted k-point, with the ions' part from the harmonic modes at Γ. One soft mode can dominate that part in a cell, so these are medians over cells 2, 3, 4 and 5.", "known_error": "These weren't checked against measurements, and defect levels in a quenched cell's gap can inflate them. In 99 chalcogenide cells the electronic constant was a median 6% above that of a method in VASP, and the static one 9%. In cells 3 and 5, the program warned that the k-points may be too few for this response.", "electronic_dielectric_constant": 7.34, "static_dielectric_constant": 11.1, "mean_born_charges_e": {"Ge": 2.37, "Se": -1.14, "Si": 2.39, "Te": 0.46}}, "run_times": ["r²SCAN+rVV10 relaxation, perturbation theory and Allen–Feldman sums in our DFT code, 2 runs (100 atoms): 1,085 to 1,106 s each on 16 vCPUs (AMD EPYC).", "r²SCAN+rVV10 relaxation, perturbation theory with a field and Allen–Feldman sums in our DFT code, 4 runs (100 atoms): 1,088 to 1,289 s each on 16 vCPUs (AMD EPYC)."]}